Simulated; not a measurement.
{"title": "Co-reactant's ligand exchange, on α-cristobalite SiO₂(101) with 4.9 single silanols per nm²: first WF₆ binds at O–H and loses F as HF; and in this step H₂O₂ replaces the grafted group's F with OOH, releasing HF", "sort": "co-reactant's ligand exchange", "process": "Steps of this sort occur in a co-reactant's half-cycle of atomic layer deposition. These molecules and this surface are one of many combinations that were calculated for comparison, and need not be a working process.", "equation": "O–WF₅* + H₂O₂ → O–WF₄(OOH)* + HF", "notation": "A star marks what is bound to the surface. The atoms before a grafted atom count the surface's hydrogens that its ligands have taken, and it may be bonded to more.", "surface": "α-cristobalite SiO₂(101) with 4.9 single silanols per nm², carrying the product of O–H* + WF₆ → O–WF₅* + HF. Its W atom is bonded to one O of the face's own", "molecules": ["WF₆, tungsten hexafluoride", "H₂O₂, hydrogen peroxide", "HF, hydrogen fluoride"], "series": [{"series": "on α-cristobalite SiO₂(101) with 4.9 single silanols per nm²: first MF₆ binds at O–H and loses F as HF; and in this step H₂O₂ replaces the grafted group's F with OOH, releasing HF", "what_changes": "the central atom M", "here": "W"}, {"series": "on α-cristobalite SiO₂(101) with 4.9 single silanols per nm²: first WF₆ binds at O–H and loses F as HF; and in this step HY replaces the grafted group's F with Y, releasing HF", "what_changes": "the molecule HY", "here": "H₂O₂"}], "method": {"slab": "The slab was cut from the bulk crystal, with two sheets of tetrahedra. Its lowest layers are held at the bulk's places, and their cut bonds are capped with H. Its top was annealed with the learned potential PET-MAD-S 1.6, and r²SCAN+rVV10 then chose among several forms. The cell has r²SCAN+rVV10's own lattice constants. For this record DFT relaxed all but the 40 held atoms of the slab's 117 (WSi₃₂H₁₅O₆₄F₅), in a periodic cell of 12.86 by 12.86 Å at 99° (1.63 nm²) that is 25 Å high.", "dft": "Plane-wave PAW DFT in our DFT code, with a cutoff of 570 eV (around which the plane waves fade out), the Γ point alone, Gaussian smearing of 0.01 eV and a dipole correction. Each gas is one molecule in a box, at the same cutoff. Structures were converged on r²SCAN+rVV10's own forces, to 0.03 eV/Å unless a doubt says otherwise, by our optimiser, in which a learned potential only chooses the next point. Each energy is then a single point with a search for lower electronic states, magnetic ones included. The values in HSE06-D3(BJ), rev-vdW-DF2, RPBE and ωB97M-V are such single points on r²SCAN+rVV10's structures, and not those methods' own minima or saddles. RPBE has no dispersion term, so can put a state that dispersion binds, as it does a large adsorbed molecule, far too high.", "search": "Paths were searched with the potential PET-MAD (PET-MAD-S 1.6, learned from r²SCAN without spin), with D3(BJ) added. From 8 choices of reacting atoms it relaxed 244 poses with the bonds half made, tried to climb from 33 of them to saddles, and drove the bonds from 20 other starts, and found 33 paths, repeats included. The choices were of these sorts: at the grafted W, with the molecule's hydrogen going straight to the F; at the grafted W, with the molecule's proton passed on by an OH bonded to one Si. A second learned potential made 184 further searches for saddles and relaxed 200 poses of the adsorbed gas. The path that is given began as the second potential's proposal. 10 of the lowest paths were then tried in DFT. The record gives one that runs downhill from the gas if there is one, and otherwise the lowest, preferring those without side reactions. Each saddle has a negative curvature in DFT, and was followed down on both sides. A lower path, or another reaction altogether, may exist. Any barrier between the gas and the path's start wasn't searched for in DFT.", "zero_point_terms": "They are harmonic, from the vibrations of 14 atoms at and around the reacting bonds, with all the others held. Each is for r²SCAN+rVV10's own states, and needn't suit a method whose value is between others.", "warnings": "The optimiser's points go through the program's interface for dynamics, which can warn of a trajectory's energy whenever the search jumps to an unrelated structure. A real change of electronic state at a given structure shows against its single point, and is then listed as a doubt."}, "known_errors": ["This sort of step missed our check against measurements. Against 4 measured apparent activation energies, of silanes with silica's OH and of water with Al–CH₃, with zero-point terms added, r²SCAN+rVV10 was off by 0.27 eV on average (31% of their mean size), and too low in 2. On the same structures the error was 0.26 eV (30%) in HSE06-D3(BJ), 0.28 eV (33%) in rev-vdW-DF2, 0.48 eV (56%) in RPBE. Of 5 differences over 0.3 eV between those cases, r²SCAN+rVV10 had the right sign in 3, and was off by 0.45 eV (55%) on average. One reference was measured in supercritical CO₂, and one is our slope through two measured rates. No barrier of a metal precursor, or on a nitride, was checked. As a rough test of energies, one molecule's ligand exchanges in r²SCAN+rVV10 released this share of a whole cycle's measured heat, which includes the film's condensation: 72% for Al₂O₃.", "In 97 random steps of this kind, searched with one potential, a second search with twice the tries found a path more than 0.1 eV lower, or one with no barrier, in 16, where barriers averaged 0.9 eV. Three slower ones hadn't ended, and neither search can find a mechanism that wasn't among its routes.", "On our structures, mostly of non-metals, VASP's single points repeated 133 of r²SCAN+rVV10's barriers to 0.008 eV on average (1% of their mean size), and 159 reaction energies to 0.012 eV (1%). A finer k-mesh moved such values by under 0.01 eV on average (under 1%), and by 0.17 eV at most.", "Energies are electronic ones, extrapolated to no smearing, with no zero-point, thermal or entropy terms and no spin–orbit coupling. They hold for this slab and coverage, and the slab's size wasn't varied for this case."], "doubts": ["Some of these results are doubtful; see the notes after them."], "reacting_bonds": {"site_and_mechanism": "at the grafted W, with the molecule's proton passed on by an OH bonded to one Si", "bonds_to_form": ["W112–O118", "H120–O98", "H102–F115"], "bonds_to_break": ["O118–H120", "O98–H102"], "bonds_free_to_break_or_stay": ["W112–F115"]}, "outcome": "One saddle was found on the path. The path's largest rise is from the adsorbed complex to the products apart.", "values": [{"quantity": "barrier", "definition": "The energy of the saddle less that of the adsorbed complex. The path itself starts 0.28 eV above the latter, and no barrier between those two was calculated.", "eV": {"r²SCAN+rVV10": 0.8, "HSE06-D3(BJ)": 1.05, "rev-vdW-DF2": 0.9, "RPBE": 1.33, "ωB97M-V": 1.01}, "agreement": "The slab's 4 methods with dispersion span 0.25 eV, or 31% of r²SCAN+rVV10's value.", "zero_point_term_to_add_eV": {"r²SCAN+rVV10": -0.06}}, {"quantity": "saddle's energy from the gas", "definition": "The energy of the saddle less that of the reactants apart. It's negative where the saddle lies below the gas's level.", "eV": {"r²SCAN+rVV10": 0.05, "HSE06-D3(BJ)": 0.32, "rev-vdW-DF2": 0.19, "RPBE": 1.0, "ωB97M-V": 0.33}, "agreement": "The slab's 4 methods with dispersion agree on the sign, and span 0.28 eV. RPBE, without dispersion, has the same sign as r²SCAN+rVV10.", "zero_point_term_to_add_eV": {"r²SCAN+rVV10": 0.02}}, {"quantity": "reverse barrier", "definition": "The energy of the saddle less that of the path's end.", "eV": {"r²SCAN+rVV10": 0.01, "HSE06-D3(BJ)": 0.03, "rev-vdW-DF2": 0.01, "RPBE": 0.08, "ωB97M-V": 0.03}, "agreement": "The slab's 4 methods with dispersion span 0.02 eV.", "zero_point_term_to_add_eV": {"r²SCAN+rVV10": -0.03}}, {"quantity": "largest rise", "definition": "Each method's own largest rise from one state to a later one, between the reactants and the products, among the states that it calculated. In r²SCAN+rVV10 it's from the adsorbed complex to the products apart.", "eV": {"r²SCAN+rVV10": 1.06, "HSE06-D3(BJ)": 1.05, "rev-vdW-DF2": 0.99, "RPBE": 1.33, "ωB97M-V": 1.09}, "agreement": "The slab's 4 methods with dispersion span 0.10 eV, or 9% of r²SCAN+rVV10's value.", "zero_point_term_to_add_eV": {"r²SCAN+rVV10": -0.12}}, {"quantity": "adsorption energy", "definition": "The energy of the adsorbed complex less that of the reactants apart. It's negative where the gas binds, before it reacts. Only places near the reacting sites were searched.", "eV": {"r²SCAN+rVV10": -0.76, "HSE06-D3(BJ)": -0.73, "rev-vdW-DF2": -0.71, "RPBE": -0.33, "ωB97M-V": -0.68}, "agreement": "The slab's 4 methods with dispersion agree on the sign, and span 0.08 eV, or 11% of r²SCAN+rVV10's value. RPBE, without dispersion, has the same sign as r²SCAN+rVV10.", "zero_point_term_to_add_eV": {"r²SCAN+rVV10": 0.08}}, {"quantity": "reaction energy", "definition": "The energy of the products apart less that of the reactants apart. It's negative where the step releases energy. The surface after was relaxed from this path's end, and may not be in its lowest form.", "eV": {"r²SCAN+rVV10": 0.3, "HSE06-D3(BJ)": 0.31, "rev-vdW-DF2": 0.27, "RPBE": 0.46, "ωB97M-V": 0.41}, "agreement": "The slab's 4 methods with dispersion agree on the sign, and span 0.14 eV, or 47% of r²SCAN+rVV10's value. RPBE, without dispersion, has the same sign as r²SCAN+rVV10.", "zero_point_term_to_add_eV": {"r²SCAN+rVV10": -0.04}}, {"quantity": "reaction energy to the lowest product found", "definition": "The same equation's energy, to the lowest product of a separate search over sites and conformers, which a learned potential proposed and DFT relaxed. No path to that product was calculated. This case's series take this value. Its route or site, before it relaxed: at the grafted W, with the molecule's proton passed on by an OH bonded to one Si. In it O97 is bonded to H120 and Si73; W112 is bonded to O105, F114, F113, O118, F115 and F117; O118 is bonded to O119 and W112; H120 is bonded to O97.", "eV": {"r²SCAN+rVV10": -0.08, "HSE06-D3(BJ)": -0.05, "rev-vdW-DF2": -0.11, "RPBE": 0.2, "ωB97M-V": 0.08}, "agreement": "The slab's 4 methods with dispersion disagree on the sign, and span 0.19 eV. RPBE, without dispersion, has the opposite sign to r²SCAN+rVV10."}, {"quantity": "reaction energy before anything leaves", "definition": "The energy of the path's end less that of the reactants apart.", "eV": {"r²SCAN+rVV10": 0.03, "HSE06-D3(BJ)": 0.29, "rev-vdW-DF2": 0.18, "RPBE": 0.92, "ωB97M-V": 0.3}, "agreement": "The slab's 4 methods with dispersion agree on the sign, and span 0.27 eV.", "zero_point_term_to_add_eV": {"r²SCAN+rVV10": 0.05}}, {"quantity": "desorption energy of what leaves", "definition": "The energy of the products apart less that of the path's end. It includes the surface's relaxation afterwards, and no barrier to it was searched for.", "eV": {"r²SCAN+rVV10": 0.27, "HSE06-D3(BJ)": 0.02, "rev-vdW-DF2": 0.09, "RPBE": -0.45, "ωB97M-V": 0.12}, "agreement": "The slab's 4 methods with dispersion agree on the sign, and span 0.25 eV, or 93% of r²SCAN+rVV10's value. RPBE, without dispersion, has the opposite sign to r²SCAN+rVV10.", "zero_point_term_to_add_eV": {"r²SCAN+rVV10": -0.09}}], "rate_constants": {"about": "log₁₀ of rates in s⁻¹ over one saddle at one site, by harmonic transition-state theory. Each takes its method's energies, and r²SCAN+rVV10's quantum vibrations of the atoms that the zero-point terms cover, with those under 50 cm⁻¹ raised to that. The spread is that of the methods with dispersion. It isn't the whole error, since tunnelling, other paths, anharmonic motion and the other atoms' entropy are left out. None is given where a barrier is too low for the theory, or from a molecule that the method binds by under 3kT. They haven't been checked against measurements, and aren't rates of growth or etching.", "tables": [{"of": "From the gas over the saddle. It's for a free site and an ideal gas at 1 Torr, and holds while adsorbed molecules mostly desorb again. None is given where they would mostly fill the site. The products lie above this saddle, so the whole step can be far slower.", "rates": [{"celsius": 100, "log10_per_second": {"r²SCAN+rVV10": -1.1, "HSE06-D3(BJ)": -4.7, "rev-vdW-DF2": -3.0, "RPBE": -13.9, "ωB97M-V": -4.9}, "spread_in_decades": 3.8}, {"celsius": 200, "log10_per_second": {"r²SCAN+rVV10": -1.0, "HSE06-D3(BJ)": -3.9, "rev-vdW-DF2": -2.5, "RPBE": -11.2, "ωB97M-V": -4.0}, "spread_in_decades": 3.0}, {"celsius": 300, "log10_per_second": {"r²SCAN+rVV10": -1.0, "HSE06-D3(BJ)": -3.4, "rev-vdW-DF2": -2.2, "RPBE": -9.3, "ωB97M-V": -3.5}, "spread_in_decades": 2.5}, {"celsius": 400, "log10_per_second": {"r²SCAN+rVV10": -0.9, "HSE06-D3(BJ)": -3.0, "rev-vdW-DF2": -2.0, "RPBE": -8.1, "ωB97M-V": -3.0}, "spread_in_decades": 2.1}]}, {"of": "From the adsorbed complex over the saddle. The molecule can desorb instead, so this doesn't rank gases by how readily they react. The products lie above this saddle, so the whole step can be far slower.", "rates": [{"celsius": 100, "log10_per_second": {"r²SCAN+rVV10": 1.1, "HSE06-D3(BJ)": -2.2, "rev-vdW-DF2": -0.2, "RPBE": -6.0, "ωB97M-V": -1.7}, "spread_in_decades": 3.3}, {"celsius": 200, "log10_per_second": {"r²SCAN+rVV10": 3.1, "HSE06-D3(BJ)": 0.5, "rev-vdW-DF2": 2.0, "RPBE": -2.5, "ωB97M-V": 0.9}, "spread_in_decades": 2.6}, {"celsius": 300, "log10_per_second": {"r²SCAN+rVV10": 4.4, "HSE06-D3(BJ)": 2.2, "rev-vdW-DF2": 3.5, "RPBE": -0.2, "ωB97M-V": 2.6}, "spread_in_decades": 2.2}, {"celsius": 400, "log10_per_second": {"r²SCAN+rVV10": 5.3, "HSE06-D3(BJ)": 3.4, "rev-vdW-DF2": 4.5, "RPBE": 1.4, "ωB97M-V": 3.8}, "spread_in_decades": 1.9}]}]}, "states": {"about": "All of these are r²SCAN+rVV10's, unless a key names another method. An atom's number is its place in the cell, and a bonded neighbour is any atom within about 1.3 times the sum of the covalent radii, which at a saddle can be a mere contact. Energies count from the surface before the step, with any arriving gas far away. An imaginary wavenumber is from DFT's curvature along a direction that the optimiser's model gave, so its size is a lower limit. Stiff vibrations are the harmonic ones above 1300 cm⁻¹, of the atoms around the reacting bonds alone. A slab's gap and edges are those of the whole thin slab at its k-points, surface states and underside included, so they aren't the material's own. Where a molecule has no bound empty level, its LUMO is a state of its box. The dipole is the whole cell's, and is positive where its positive end is on top.", "in_order": [{"state": "the surface before the step", "is": "a minimum", "lengths_Å": {"H102–F115": 2.92, "O98–H102": 0.96, "W112–F115": 1.87}, "stiff_vibrations_per_cm": [3820], "bonded_neighbours_Å": {"O98": "H102 0.96, Si74 1.62", "H102": "O98 0.96", "W112": "O105 1.83, F116 1.84, F114 1.84, F113 1.85, F117 1.86, F115 1.87", "F115": "W112 1.87"}, "bader_charges_e": {"O98": -1.46, "H102": 0.63, "W112": 3.46, "F115": -0.63}, "gap_eV": {"r²SCAN+rVV10": 3.39, "HSE06-D3(BJ)": 4.57}, "band_edges_from_the_vacuum_eV": {"r²SCAN+rVV10": {"highest_filled": -8.51, "lowest_empty": -5.12}, "HSE06-D3(BJ)": {"highest_filled": -9.4, "lowest_empty": -4.84}}, "dipole_e_Å": -0.3}, {"state": "the arriving gas", "is": "a molecule of H₂O₂", "lengths_Å": {"O118–H120": 0.97}, "stiff_vibrations_per_cm": [1335, 1441, 3756, 3760], "bonded_neighbours_Å": {"O118": "H120 0.97, O119 1.45", "H120": "O118 0.97"}, "bader_charges_e": {"O118": -0.57, "H120": 0.57}, "homo_lumo_gap_eV": {"r²SCAN+rVV10": 5.96, "HSE06-D3(BJ)": 7.36}}, {"state": "the adsorbed complex", "is": "a minimum off the path, the lowest that was found with the gas whole, which may lie at another site", "energy_eV": -0.76, "lengths_Å": {"O118–H120": 0.99, "H120–O106": 1.63, "O118–H104": 1.75}, "stiff_vibrations_per_cm": [1362, 1544, 3216, 3758, 3828], "bonded_neighbours_Å": {"H104": "O100 0.98", "O106": "H109 0.97, Si82 1.64", "O118": "H120 0.99, O119 1.45", "H120": "O118 0.99"}, "bader_charges_e": {"H104": 0.66, "O106": -1.45, "O118": -0.62, "H120": 0.65, "sum over the atoms from the gas": 0.02}, "gap_eV": {"r²SCAN+rVV10": 2.83, "HSE06-D3(BJ)": 4.16}, "dipole_e_Å": 0.02}, {"state": "the path's start", "is": "a minimum", "energy_eV": -0.48, "lengths_Å": {"W112–O118": 2.28, "H120–O98": 1.59, "H102–F115": 2.4, "O118–H120": 1.01, "O98–H102": 0.97, "W112–F115": 1.94}}, {"state": "the saddle", "is": "a saddle", "energy_eV": 0.05, "lengths_Å": {"W112–O118": 2.02, "H120–O98": 0.99, "H102–F115": 1.19, "O118–H120": 1.78, "O98–H102": 1.14, "W112–F115": 2.16}, "angles_deg": {"H120–O118–W112": 130, "F115–W112–O118": 67, "O118–H120–O98": 133, "H102–O98–H120": 93, "O98–H102–F115": 166, "W112–F115–H102": 124}, "imaginary_wavenumber_per_cm": 100, "stiff_vibrations_per_cm": [1367, 1419, 1748, 3364, 3521], "bonded_neighbours_Å": {"O98": "H120 0.99, H102 1.14, Si74 1.69", "H102": "O98 1.14, F115 1.19", "W112": "F113 1.85, F116 1.85, F114 1.88, F117 1.90, F115 2.16, O105 1.86, O118 2.02", "F115": "H102 1.19, W112 2.16", "O118": "O119 1.43, W112 2.02", "H120": "O98 0.99"}, "bader_charges_e": {"O98": -1.42, "H102": 0.7, "W112": 3.37, "F115": -0.72, "O118": -0.57, "H120": 0.67}, "gap_eV": {"r²SCAN+rVV10": 3.03, "HSE06-D3(BJ)": 4.25}, "dipole_e_Å": -0.54}, {"state": "the path's end", "is": "a minimum", "energy_eV": 0.03, "lengths_Å": {"W112–O118": 1.98, "H120–O98": 0.97, "H102–F115": 1.06, "O118–H120": 2.26, "O98–H102": 1.29, "W112–F115": 2.28}, "stiff_vibrations_per_cm": [1411, 1425, 1865, 3514, 3740], "bonded_neighbours_Å": {"O98": "H120 0.97, Si74 1.68", "H102": "F115 1.06", "W112": "F116 1.85, F113 1.85, F114 1.88, F117 1.90, F115 2.28, O105 1.86, O118 1.98", "F115": "H102 1.06, W112 2.28", "O118": "O119 1.42, W112 1.98", "H120": "O98 0.97"}, "bader_charges_e": {"O98": -1.41, "H102": 0.72, "W112": 3.36, "F115": -0.74, "O118": -0.55, "H120": 0.64}, "gap_eV": {"r²SCAN+rVV10": 3.09, "HSE06-D3(BJ)": 4.29}, "dipole_e_Å": -0.45}, {"state": "the surface after the step", "is": "a minimum", "lengths_Å": {"W112–O118": 1.9, "H120–O98": 0.96, "O118–H120": 2.26}, "stiff_vibrations_per_cm": [1464, 3517, 3835], "bonded_neighbours_Å": {"O98": "H120 0.96, Si74 1.62", "W112": "O105 1.84, O118 1.90, F116 1.84, F114 1.86, F113 1.86, F117 1.88", "O118": "O119 1.41, W112 1.90", "H120": "O98 0.96"}, "bader_charges_e": {"O98": -1.45, "W112": 3.35, "O118": -0.55, "H120": 0.62}, "gap_eV": {"r²SCAN+rVV10": 3.04, "HSE06-D3(BJ)": 4.25}, "band_edges_from_the_vacuum_eV": {"r²SCAN+rVV10": {"highest_filled": -8.16, "lowest_empty": -5.12}, "HSE06-D3(BJ)": {"highest_filled": -9.1, "lowest_empty": -4.84}}, "dipole_e_Å": -0.13}, {"state": "the leaving gas", "is": "a molecule of HF", "lengths_Å": {"H102–F115": 0.92}, "stiff_vibrations_per_cm": [4091], "bonded_neighbours_Å": {"H102": "F115 0.92", "F115": "H102 0.92"}, "bader_charges_e": {"H102": 0.72, "F115": -0.72}, "homo_lumo_gap_eV": {"r²SCAN+rVV10": 9.74, "HSE06-D3(BJ)": 10.74}}]}, "structures": {"about": "Positions in Å of the reacting groups and the atoms that hold them, with the vacuum along +z. The slab is periodic in its plane, so two bonded atoms may be printed a cell apart. The minima and saddles are r²SCAN+rVV10's.", "the path's start": "Si74 1.23 10.52 12.32; O98 1.31 11.11 13.85; H102 1.02 12.02 14.01; O105 4.93 11.73 14.30; W112 4.51 12.26 16.02; F113 3.74 12.51 17.68; F114 4.75 14.05 15.54; F115 2.76 12.87 15.43; F116 6.19 12.68 16.66; F117 5.17 10.60 16.66; O118 2.93 10.63 15.83; O119 3.34 9.26 15.60; H120 2.32 10.79 15.04; H121 4.04 9.21 16.28", "the saddle": "Si74 1.22 10.49 12.33; O98 1.22 10.92 13.96; H102 1.74 11.84 14.42; O105 4.91 11.73 14.26; W112 4.28 12.06 15.98; F113 3.32 12.52 17.49; F114 4.22 13.89 15.55; F115 2.39 12.59 15.06; F116 5.94 12.67 16.52; F117 5.08 10.62 16.92; O118 3.07 10.47 15.67; O119 3.56 9.13 15.76; H120 1.69 10.29 14.57; H121 4.21 9.21 16.49", "the path's end": "Si74 1.21 10.49 12.34; O98 1.15 10.94 13.95; H102 1.83 11.86 14.55; O105 4.96 11.72 14.26; W112 4.39 12.04 16.01; F113 3.45 12.54 17.52; F114 4.26 13.86 15.55; F115 2.38 12.59 15.09; F116 6.06 12.65 16.51; F117 5.21 10.59 16.92; O118 3.16 10.51 15.75; O119 3.59 9.16 15.79; H120 1.24 10.21 14.58; H121 4.28 9.20 16.49"}, "notes_on_the_results": {"doubts": ["Another proposed path, which might be lower, came to nothing in DFT. The path has a hump, at which no saddle was found."]}, "run_times": ["search for the lowest product with the learned potential PET-MAD and D3(BJ), 2 runs (119 to 121 atoms): 381 to 428 s each on 16 vCPUs (Intel Xeon).", "first guesses at the step's saddles with the learned potential PET-MAD and D3(BJ), 2 runs (119 to 121 atoms): 265 to 586 s each on 16 vCPUs (AMD EPYC, Intel Xeon).", "relaxations with a learned potential, and not DFT, 3 runs (117 to 121 atoms): 53 to 55 s each on one shared H100.", "checks of the proposed structures with the learned potential PET-MAD and D3(BJ), 3 runs (119 to 121 atoms): 38 to 875 s each on 8 vCPUs (AMD EPYC, Intel Xeon).", "r²SCAN+rVV10 relaxation in our DFT code, with the learned potential PET-MAD choosing the steps, 16 runs (112 to 121 atoms): 35 to 130 s each on 16 vCPUs (AMD EPYC, Intel Xeon).", "r²SCAN+rVV10 single point in our DFT code, with a search for lower electronic states, 19 runs (112 to 121 atoms): 46 to 278 s each on 16 vCPUs (AMD EPYC, Intel Xeon).", "r²SCAN+rVV10 relaxation of a molecule in our DFT code, with the learned potential PET-MAD choosing the steps, 3 runs (2 to 7 atoms): 17 to 20 s each on 8 vCPUs (AMD EPYC).", "r²SCAN+rVV10 single point of a molecule in our DFT code, with a search for lower electronic states, 3 runs (2 to 7 atoms): 16 to 31 s each on 8 vCPUs (AMD EPYC).", "search for the step's paths with the learned potential PET-MAD and D3(BJ) (121 atoms): 6,131 s on 16 vCPUs (AMD EPYC).", "searches for saddles and their ends with a learned potential, and not DFT, 3 runs (121 atoms): 46 to 290 s each on one shared H100.", "turning groups about their bonds, with no energies: 2 s on 4 vCPUs (AMD EPYC).", "r²SCAN+rVV10 search for saddles and their ends in our DFT code, with the learned potential PET-MAD choosing the steps (121 atoms): 3,380 s on 16 vCPUs (AMD EPYC).", "rev-vdW-DF2 single point in our DFT code, with a search for lower electronic states, 2 runs (117 to 119 atoms): 51 to 54 s each on 16 vCPUs (AMD EPYC).", "RPBE single point in our DFT code, with a search for lower electronic states, 2 runs (117 to 119 atoms): 41 to 56 s each on 16 vCPUs (AMD EPYC).", "HSE06-D3(BJ) single point in our DFT code, with a search for lower electronic states (119 atoms): 13 s on one H100.", "ωB97M-V single point in our DFT code, with a search for lower electronic states (119 atoms): 29 s on one H100.", "rev-vdW-DF2 single point of a molecule in our DFT code, with a search for lower electronic states, 2 runs (2 to 4 atoms): 11 to 21 s each on 8 vCPUs (AMD EPYC).", "RPBE single point of a molecule in our DFT code, with a search for lower electronic states, 2 runs (2 to 4 atoms): 6 to 9 s each on 8 vCPUs (AMD EPYC, Intel Xeon).", "HSE06-D3(BJ) single point of a molecule in our DFT code, with a search for lower electronic states, 2 runs (2 to 4 atoms): 13 to 17 s each on 8 vCPUs (AMD EPYC, Intel Xeon).", "ωB97M-V single point of a molecule in our DFT code, with a search for lower electronic states, 2 runs (2 to 4 atoms): 33 to 56 s each on 8 vCPUs (AMD EPYC, Intel Xeon).", "HSE06-D3(BJ) single point in our DFT code, with a search for lower electronic states (117 atoms): 12 s on one H200.", "ωB97M-V single point in our DFT code, with a search for lower electronic states (117 atoms): 25 s on one H200.", "rev-vdW-DF2 single points on 4 structures in our DFT code, with a search for lower electronic states (121 atoms): 598 s on 16 vCPUs (Intel Xeon).", "RPBE single points on 4 structures in our DFT code, with a search for lower electronic states (121 atoms): 116 s on 16 vCPUs (AMD EPYC).", "HSE06-D3(BJ) single points on 4 structures in our DFT code, with a search for lower electronic states (121 atoms): 53 s on one H100.", "ωB97M-V single points on 4 structures in our DFT code, with a search for lower electronic states (121 atoms): 105 s on one H100.", "r²SCAN+rVV10 force constants by finite differences in our DFT code, 5 runs (117 to 121 atoms): 851 to 2,577 s each on 16 vCPUs (AMD EPYC, Intel Xeon).", "r²SCAN+rVV10 force constants by finite differences in our DFT code, 2 runs (2 to 4 atoms): 29 to 96 s each on 8 vCPUs (AMD EPYC)."]}